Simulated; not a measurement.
{"formula": "HfFeRhSn", "space_group": "F-43m", "property": "Mössbauer parameters", "of": {"nucleus": "119Sn"}, "method": {"name": "r²SCAN", "program": "dft", "known_error": "In our tests its isomer shifts missed 27 measured ones by 0.12 mm/s on average, and its splittings were typically a quarter off, and too large for tin(II)."}, "notes": ["The parameters are for atoms at rest. Velocities are for the γ ray of 23.87 keV. The splitting has the sign of eQVzz, for the excited level's tabulated quadrupole moment Q of −132 mb (Stone, IAEA, INDC(NDS)-0833, 2021).", "The hyperfine field rests on the calculated magnetic order, leaves out its orbital and dipolar parts, and isn't given as a value. At Sb in Pd₂MnSb it was 15% too large (Phys. Rev. C 13, OSTI 7362589).", "The isomer shift is against CaSnO₃ or SnO₂, from the density at the nucleus by a straight line that is fitted to the measured shifts of 27 sites. How well it ranks similar crystals hasn't been tested.", "Spin–orbit coupling is left out, which can move the gradients at and beside Hf and Sn. In our tests it moved some heavy elements' by next to nothing, and Bi's in Bi₂Se₃ by over half.", "The gradients are those of the magnetic state, whose order, uneven filling of the orbitals or slight distortion can give a site a gradient or an asymmetry that the structure's symmetry forbids.", "The remaining notes are on the crystal's structure and ground state.", "r²SCAN puts the magnetic metals Cr, Fe and Co too low in energy beside many of their compounds, so one that has been made can seem unstable, most of all where that element is among its competing phases.", "r²SCAN can give a metal moments that are too large, or that the real one lacks, and can choose the wrong order."], "caution": "The crystal's structure or ground state is in some doubt; see the notes after the results.", "structure": {"cell": {"a": 6.376}, "sites": [["Hf", "4a", 0, 0, 0], ["Fe", "4c", 0.25, 0.25, 0.25], ["Rh", "4d", 0.75, 0.75, 0.75], ["Sn", "4b", 0.5, 0.5, 0.5]], "relaxed_in": "r²SCAN", "starting_structure": "a calculated one from the Open Quantum Materials Database"}, "values": {"sites": {"Sn": {"isomer_shift_mm_per_s": 1.21, "quadrupole_splitting_mm_per_s": -0.04, "Vzz_1e21_V_per_m2": 0.54, "asymmetry": 0, "Vzz_axis": "along ⟨100⟩", "contact_hyperfine_field_T": null}}}, "ground_state": {"method": "r²SCAN", "program": "dft", "energy_above_hull_meV_per_atom": 76, "magnetic_order": "antiferromagnetic"}, "notes_on_the_results": {"notes": ["At Sn the calculation gives a contact hyperfine field of zero.", "By Löwdin's projections, Sn's valence shell holds 1.26 s and 3.11 p electrons, of which the p orbital along the axis of Vzz holds 1.03 electrons, and the two across it 1.04 each on average. These counts move charge from anions to cations, so they compare only between sites with like neighbours, and to about 0.03 electron. In our tests an imbalance of under 0.2 electron followed the gradient poorly. In a few test crystals an s electron was worth about +3.6 mm/s of shift, and a p electron −0.4.", "The structure's symmetry would allow no gradient at Sn, but the magnetic order, or a distortion too slight to be shown, breaks that symmetry.", "The remaining notes are on the crystal's structure and ground state.", "In its magnetic order, a distortion strains the crystal by up to 0.2%, which is averaged out in the structure that is given."]}, "run_times": {"this_property": ["r²SCAN single point with electric field gradients, 2 runs (8 atoms, spin-polarised): 44 s (1,372 k-points) and 79 s (2,916 k-points) on 16 vCPUs (AMD EPYC).", "r²SCAN single point (8 atoms, 640 k-points, spin-polarised): 67 s on 4 vCPUs (AMD EPYC).", "Together these used 37 vCPU-minutes."]}}